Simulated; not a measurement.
{"formula": "Mg4Rh2SnGe", "space_group": "P-6m2", "property": "relaxed structure and formation energy", "method": {"name": "r²SCAN", "program": "dft", "known_error": "On alloys and other crystals with few anions or none in our tests, it missed measured formation enthalpies by 0.05 eV per atom and volumes by 1.5% on average. Its competing phases and elements may have used any of our builds. Put on one zero, their energies agreed within 0.13 meV per atom in nine of ten, but about one magnetic run in fifty ended in another state."}, "notes": ["A learned potential took the relaxation's first steps, and DFT finished it. No distortion of lower symmetry was looked for, except any that an order of spins or orbitals brings, so the crystal may be unstable against one.", "The values with spin–orbit coupling rest on a further run, with no atom moved. All the others leave it out.", "The hull is built from a list of measured and predicted phases of these elements, in the same method. Most of those were relaxed by a learned potential and then loosely by DFT, which in a few left the potential's cell as it was.", "In our tests the cohesive energies of 22 transition metals missed by 0.4 eV per atom on average, and a compound carries its elements' errors in proportion.", "The states at the Fermi level are averaged over about 0.1 eV.", "A label such as Mg1 counts that element's sites, in the structure's order.", "Our list of phases has no other structure of this formula, so none was compared.", "r²SCAN puts grey tin, the reference for Sn, about 0.1 eV per atom too far below white tin, the metal (against the real difference in Mehl et al., arXiv:2010.07168). So a metal's formation energy can be about 0.1 eV too high for each Sn atom, as our fit to measured intermetallics also finds, with a wide scatter. That changes its energy above the hull only where elemental Sn is a competing phase."], "structure": {"cell": {"a": 4.41, "c": 8.693}, "sites": [["Mg", "2g", 0, 0, 0.3336], ["Mg", "2h", "1/3", "2/3", 0.1739], ["Rh", "1a", 0, 0, 0], ["Rh", "1d", "1/3", "2/3", 0.5], ["Sn", "1e", "2/3", "1/3", 0], ["Ge", "1f", "2/3", "1/3", 0.5]], "relaxed_in": "r²SCAN", "before_relaxation": {"source": "a calculated one from the Open Quantum Materials Database", "space_group": "P-6m2", "cell": {"a": 4.453, "c": 8.686}, "sites": [["Mg", "2g", 0, 0, 0.3323], ["Mg", "2h", "1/3", "2/3", 0.1746], ["Rh", "1a", 0, 0, 0], ["Rh", "1d", "1/3", "2/3", 0.5], ["Sn", "1e", "2/3", "1/3", 0], ["Ge", "1f", "2/3", "1/3", 0.5]]}}, "values": {"formation_energy_eV_per_atom": -0.472, "energy_above_hull_meV_per_atom": 28, "cohesive_energy_eV_per_atom": 3.58, "band_gap_eV": 0.0, "states_at_fermi_level_per_eV_per_atom": 0.29, "unenhanced_sommerfeld_coefficient_mJ_per_K2_per_mol_of_atoms": 0.68, "density_g_per_cm3": 5.61, "volume_Å3_per_atom": 18.3, "magnetic_order": "none", "formation_energy_with_spin_orbit_eV_per_atom": -0.471, "band_gap_with_spin_orbit_eV": 0.0, "states_at_fermi_level_with_spin_orbit_per_eV_per_atom": 0.29, "dimensions_of_bonding": 3, "is_polar": false, "nearest_neighbours_Å": {"Rh–Ge": 2.55, "Rh–Sn": 2.55, "Mg–Rh": 2.83, "Mg–Mg": 2.89}, "neighbours": {"Mg1": "4 Mg (1 at 2.89 and 3 at 2.90 Å), 4 Rh (1 at 2.90 and 3 at 2.93 Å) and 3 Ge at 2.93 Å", "Mg2": "4 Rh (1 at 2.83 and 3 at 2.96 Å), 4 Mg (3 at 2.90 and 1 at 3.02 Å) and 3 Sn at 2.96 Å", "Rh1": "3 Sn at 2.55 Å and 8 Mg (2 at 2.90 and 6 at 2.96 Å)", "Rh2": "3 Ge at 2.55 Å and 8 Mg (2 at 2.83 and 6 at 2.93 Å)", "Sn": "3 Rh at 2.55 Å and 6 Mg at 2.96 Å", "Ge": "3 Rh at 2.55 Å and 6 Mg at 2.93 Å"}, "lowest_mixture_of_other_formulas": [{"formula": "Mg2Ge", "space_group": "Fm-3m", "share_of_atoms": 0.375, "formation_energy_eV_per_atom": -0.351, "structure_is_from": "the Materials Project"}, {"formula": "Mg2Rh3Sn", "space_group": "P-3m1", "share_of_atoms": 0.375, "formation_energy_eV_per_atom": -0.664, "structure_is_from": "OQMD"}, {"formula": "Mg2RhSn", "space_group": "P6_3/mmc", "share_of_atoms": 0.25, "formation_energy_eV_per_atom": -0.479, "structure_is_from": "OQMD"}], "energy_above_that_mixture_meV_per_atom": 28}, "notes_on_the_results": {"notes": ["The formation energy is relative to hcp Mg, fcc Rh, grey Sn and diamond Ge.", "No moments survive from a start with parallel spins."]}, "run_times": {"relaxation_and_ground_state": ["The learned potential PET-MAD, first guess at the structure, which DFT may not use (8 atoms): 13 s on 4 vCPUs (AMD EPYC).", "r²SCAN single point, 4 runs (8 atoms): from 9 s (256 k-points, light settings) to 15 s (256 k-points, spin-polarised, light settings) on 4 vCPUs (AMD EPYC), summing to 48 s.", "r²SCAN relaxation (8 atoms, 405 k-points, 5 steps): 19 s on 4 vCPUs (AMD EPYC).", "r²SCAN relaxation (8 atoms, 726 k-points, 5 steps): 11 s on 16 vCPUs (AMD EPYC).", "r²SCAN single point with band energies (8 atoms, 405 k-points, bands at 147 k-points): 28 s on 4 vCPUs (AMD EPYC).", "r²SCAN single point with density of states (8 atoms, 196 k-points, 1,568-point k-mesh for the density of states): 19 s on 4 vCPUs (AMD EPYC).", "r²SCAN+SOC single point with density of states (8 atoms, 196 k-points, 1,568-point k-mesh for the density of states): 17 s on 16 vCPUs (AMD EPYC).", "Together these used 16 vCPU-minutes."]}}